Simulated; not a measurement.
{"formula": "Na2Ti6O13", "space_group": "C2/m", "property": "the gap in a hybrid that is tuned to an exact condition in this crystal", "method": {"name": "an optimally tuned hybrid, starting from the crystal as relaxed in r²SCAN", "program": "Our DFT code; Quantum ESPRESSO 7.5 and the patched development version 8.0dev_s227 for the tuning; Wannier90 4.0.3", "run_in": "an optimally tuned hybrid", "in_general": "It is a PBE-based variant of Wing et al.'s hybrid (arXiv:2012.03278). Exact exchange has a share 1/ε∞ at long range. At short range it is tuned until removing an electron from a valence Wannier function costs its level's depth. Elements beyond Ni bring spin–orbit coupling. On 16 simple solids' measured cells, ours missed measured gaps by 0.13 eV on average, 0.4 at worst, allowing for omitted zero-point motion. Quantum ESPRESSO gives the energies, Wannier90 the function, pydefect the images' term and our DFT code the bands. Our own scripts find the share and the function's level and spread, and take spin–orbit coupling and off-mesh edges from a simpler hybrid.", "caveats": ["With r²SCAN's permittivity in place of a hybrid's, this version's gaps lay 0.1 eV under the published method's on average in 16 solids, and 0.3 eV under at most."]}, "notes": ["The crystal as relaxed in r²SCAN was calculated, with no atom moved, in a hybrid based on PBE whose share of exact exchange changes smoothly with the distance between electrons, from one value to another, and is half-way at 1.3 Å. That distance, set by a range parameter of 0.2 per bohr, is held fixed. Quantum ESPRESSO and Wannier90 tuned the share, and our DFT code gave the bands.", "The share at short range was tuned on a Wannier function of the topmost isolated valence bands (39 per formula unit), the one whose mean level was highest in a first trial. Its centre is at O, and its spread is 1.11 Å²."], "values": {"band_gap_by_the_optimally_tuned_hybrid_in_eV": 5.12, "excess_of_the_least_direct_gap_over_the_band_gap_by_the_optimally_tuned_hybrid_in_eV": 0, "tuned_share_of_exact_exchange_at_short_range_in_%": 23, "spread_of_the_Wannier_function_that_it's_tuned_on_in_Å²": 1.11}, "structure": {"cell": {"a": 15.103, "b": 3.727, "c": 9.204, "beta": 98.97}, "sites": [["Na", "4i", 0.4618, 0, 0.2667], ["Ti", "4i", 0.1148, 0, 0.0956], ["Ti", "4i", 0.1655, 0, 0.4356], ["Ti", "4i", 0.227, 0, 0.7696], ["O", "2a", 0, 0, 0], ["O", "4i", 0.0699, 0, 0.2917], ["O", "4i", 0.1262, 0, 0.6141], ["O", "4i", 0.1625, 0, 0.9127], ["O", "4i", 0.2407, 0, 0.2464], ["O", "4i", 0.2974, 0, 0.571], ["O", "4i", 0.3557, 0, 0.8819]], "relaxed_in": "r²SCAN", "starting_structure": "a measured one from the Crystallography Open Database"}, "notes_on_the_results": {"notes": ["At long range the share is 20.9%, the inverse of the electronic permittivity, which by perturbation theory in r²SCAN is 4.79, the mean of the principal values 4.18, 4.87 and 5.32.", "In exact theory, taking an electron out of the highest filled level costs just that level's depth. A solid's bands are too spread out to show whether a hybrid obeys this, so it is asked of the function. In a cell of 63 atoms, with 0.47 eV added for the hole's periodic images, taking the electron out cost 0.05 eV more than the depth at a share of 22%, and 0.24 eV less than the depth at a share of 28%. A straight line through those gives the tuned share, 23.0%. An error of a tenth in the images' term would move that by 1.0 points.", "Band gap in the tuned hybrid, without spin–orbit coupling: 5.12 eV, direct, at a point near k = (1, 0.33, 0). Here k is in the reciprocal axes of the conventional cell."]}, "run_times": {"this_calculation": ["Our DFT code, r²SCAN DFPT permittivity and Born charges with their ground state (21 atoms, 48 k-points, further k-points of its own for the field's response): 21 s on 16 vCPUs (AMD EPYC).", "pydefect, image-charge correction: 2 s on 4 vCPUs (AMD EPYC).", "Our DFT code, PBE-based global hybrid single point with band energies (21 atoms, 25 k-points, bands at 11 k-points): 87 s on 16 vCPUs (AMD EPYC).", "Our DFT code, range-separated hybrid single point (21 atoms, 25 k-points): 25 s on 16 vCPUs (AMD EPYC)."]}}